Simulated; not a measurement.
{"defect": "interstitial H", "place": "1.7 Å into the amorphous SiO₂ from interface 2, the first interface of SiO₂ with Hf₀.₅Zr₀.₅O₂", "stack": "Hf₀.₅Zr₀.₅O₂/SiO₂ on Si(001)", "series": ["interstitial H in a stack of Hf₀.₅Zr₀.₅O₂/SiO₂ on Si(001), by its depth at interface 2, the first interface of SiO₂ with Hf₀.₅Zr₀.₅O₂"], "model": "The clean cell has 289 atoms and is 10.9 × 10.9 Å in the plane. It repeats 16 Å of Si, 6 Å of amorphous SiO₂, 10 Å of amorphous Hf₀.₅Zr₀.₅O₂ and 6 Å of amorphous SiO₂, with no vacuum. The cell is a periodic stack of 16 Å of Si(001), at its own r²SCAN lattice in the plane, and 10 Å of amorphous Hf₀.₅Zr₀.₅O₂, of about 7.5 g/cm³, with 6 Å of amorphous SiO₂ between them on each side. The channel's two faces have 24 Si–O and 4 Si–H bonds, and 2 Si–Si between their own atoms. The film has just enough oxygen to close every shell. The learned potentials NEP89 and PET-MAD melted the film and cooled it over about 160 ps, with restraints that kept the faces' chosen bonds, the layers and a small dipole, and kept it from crystallising. It was chosen from several such quenches for a clean gap and a weak field in the channel, in r²SCAN, as HfO₂/SiO₂ on Si(001), whose elements were then changed. r²SCAN made and undid 12 defects in it, to let it settle, and relaxed its atoms and its period. A real interface has many local structures, and this is only one model.", "method": "Plane-wave PAW DFT in our DFT code, with waves that fade out about a cutoff of 510 eV and end at 561, the one k-point (¼, ¼, ¼) and 0.01 eV of Gaussian smearing. The meta-GGA r²SCAN and the screened hybrid HSE06 each relaxed all the atoms, at a fixed lattice. The learned potential PET-MAD, which knows no charge, relaxed 78 starts near this site and proposed 30 forms. Rough neutral single points, and then the relaxed states' orbitals, suggested which charges could be stable with the Fermi level between about -1.6 and 2.7 eV on HSE06's scale below. No charge past ±4 was tried, nor past ±2 in a cell that differs from the clean one only by an O atom or an added H. r²SCAN relaxed the likeliest forms, and some that were built by rule, with the charge +1, 0 or −1. In each charge that it held, it also relaxed any new form among the lowest two that another learned potential found from those forms and 32 or more distortions. That search had two rounds, whose starts and forms are counted together, repeats included. The second had more and other distortions, and handed up to twice as many forms to r²SCAN. HSE06 relaxed the lowest of them and further starts, with the charge +1, 0 or −1. Each charge's lowest state was then solved again, in every functional, with a free spin and a search for lower electronic states. A charge counts only if it stays at the defect. Its periodic images are removed by this study's own solution of Komsa and Pasquarello's model, with a Gaussian charge and a fitted dipole between layers of calculated permittivity, lined up at the far atoms. As a check, HSE06 relaxed each state again in a cell of twice the area, without that search. A layer's band edges are calculated apart, in the same functional on a k-mesh, and lined up by the potential at its inner atoms. They are the bulk material's, and lack a thin layer's confinement, though a monolayer's are those of the lone sheet. A crystal's have r²SCAN's shift from spin–orbit coupling, which nothing else has, and a glass's lie in the tails of its bands. No energy has vibrations or temperature.", "known_errors": "Against 10 measured levels of dangling bonds at Si and SiC under SiO₂, HSE06 was 0.58 eV off on average (28% of the gap). That failed our check, as it did no better between like cases than predicting no change. On Si its +1/0 levels were on average 0.31 eV too low (28%), and its 0/−1 levels 0.13 eV too high (12%). On SiC those of a C adatom over a second-layer C, which may not be the measured centre, were 2.01 eV too high (62%). Against 46 measured levels of main-group defects in bulk crystals, placed in the middle of such stacks' channels, HSE06 gave a value for 43, and was 0.13 eV off on average (7% of the gap). That missed our marks, but beat predicting no change between like cases. Against 24 measured levels of transition metals placed likewise, HSE06 was 0.18 eV off on average (13% of the gap). That passed our check. Against 9 measured levels in insulators, which are less surely assigned, HSE06 gave a value for 7, and was 0.54 eV off on average (8% of the insulator's calculated gap), mostly too low. That missed our marks, but beat predicting no change between like cases. Against 36 measured valence offsets at insulators, HSE06 was 0.73 eV off on average (36% of their size), mostly too low. That missed our marks, but beat predicting no change between like cases. HSE06's isotropic hyperfine couplings were a median of 22% from 9 measured ones. That missed our marks, but beat predicting no change between like cases. This stack's HSE06 barrier for holes from Si into amorphous SiO₂, as a mean over its interfaces, is 0.60 eV (13%) under the median of 4 laboratories' measurements. This stack's HSE06 barrier for electrons from the valence edge of Si into amorphous SiO₂, as a mean over its interfaces, is 0.63 eV (15%) under the median of 2 laboratories' measurements. A 4×4 k-mesh moved r²SCAN's formation energies of seven defects by up to 0.03 eV (about 1%) in a stack on Si that is 12 Å wide, and a Si vacancy's by 0.18 eV (about 5%) in one of 11 Å. The search for forms had one round unless the method says two, and it can miss a lower one, above all in a glass. After one round, a harder search put some charge over 0.1 eV lower in r²SCAN in 18 of 70 random defects, by 0.55 eV on average (19% of those formation energies) and up to 1.3. After two, a third round did so in 8 of 50 others, by 0.47 eV on average (23% of those formation energies) and up to 1.0. A state with fewer than two unpaired electrons had our DFT code's light search for lower electronic states, and its standard one lowered none of 180 such states. In 139 defects, VASP's r²SCAN levels on the same structures differed by 0.02 eV on average (0.8% of the first layer's HSE06 gap).", "notes": ["The defect may have further levels in its own layer's wider gap, since a charge whose orbital lies in the bands of Si can't be kept on it here.", "In charge −1 it lies 1.7 Å into the amorphous Hf₀.₅Zr₀.₅O₂ from interface 2, the first interface of SiO₂ with Hf₀.₅Zr₀.₅O₂.", "At a level outside the gap of Si, one of the two charges would in time give its carrier to those bands. It stays at the defect here, since this thin cell's gap is wider or its own atoms hold it."], "conventions": "Edges, levels and orbitals count from each functional's own valence edge of Si, where that layer comes nearest to the defect. A formation energy has the Fermi level there, and exchanges atoms with H₂ molecules. Atoms keep their numbers in the clean stack. The near atoms' places count from the defect's centre, with z across the layers. Each is at its periodic image nearest that, so a bond may cross the cell's edge. An IAO charge is an atom's charge in our DFT code's intrinsic atomic orbitals. A distortion includes any shift of whole layers against each other, which so small a cell can exaggerate.", "band_edges_eV": {"HSE06": {"Si": {"valence": 0.0, "conduction": 1.13}, "amorphous SiO₂": {"valence": -3.61, "conduction": 3.87}, "amorphous Hf₀.₅Zr₀.₅O₂": {"valence": -3.1, "conduction": 2.2}}, "HISS": {"Si": {"valence": 0.0, "conduction": 1.41}, "amorphous SiO₂": {"valence": -4.11, "conduction": 4.43}, "amorphous Hf₀.₅Zr₀.₅O₂": {"valence": -3.53, "conduction": 2.57}}, "TASK": {"Si": {"valence": 0.0, "conduction": 1.0}, "amorphous SiO₂": {"valence": -3.36, "conduction": 5.13}, "amorphous Hf₀.₅Zr₀.₅O₂": {"valence": -2.84, "conduction": 2.16}}, "r²SCAN": {"Si": {"valence": 0.0, "conduction": 0.76}, "amorphous SiO₂": {"valence": -3.01, "conduction": 3.35}, "amorphous Hf₀.₅Zr₀.₅O₂": {"valence": -2.63, "conduction": 1.59}}, "G₀W₀ from HSE06, in the bulk crystal, on HSE06's scale, with no like correction to the defect's levels": {"known_error": "G₀W₀'s edges aren't shown to be better than the hybrids'. It has no vertex terms or vibrations, its gap of Si is 1.41 eV, or 26% over the 1.12 measured at room temperature, and a start from r²SCAN made seven crystals' gaps 6 to 15% narrower.", "Si": {"valence": -0.55, "conduction": 0.86}}}, "lowest held charges as the Fermi level rises through the gap of Si": {"HSE06": ["+1", "−1"], "HISS": ["+1", "−1"], "TASK": ["+1", "−1"], "r²SCAN": ["+1", "−1"]}, "charge_transition_levels": [{"charges": "+1/0", "eV": {"HSE06": 2.81, "HISS": 2.99, "TASK": 2.73, "r²SCAN": 2.33}, "against Si": {"over the conduction edge": ["HSE06", "HISS", "TASK", "r²SCAN"]}, "in_HSE06": {"both_charges_can_be_the_lowest": false, "mass_weighted_distortion_angstrom_root_u": 7.9, "note": "The two charges differ in their bonds, so the distortion and any relaxation energy include that rebonding, which may have a barrier.", "from the edges of Si, eV": {"over_valence": 2.81, "under_conduction": -1.68}, "from the edges of amorphous SiO₂, eV": {"over_valence": 6.41, "under_conduction": 1.06}, "from the edges of amorphous Hf₀.₅Zr₀.₅O₂, eV": {"over_valence": 5.91, "under_conduction": -0.6}, "eV in a cell of twice the area": 2.78}}, {"charges": "+1/−1", "eV": {"HSE06": 0.54, "HISS": 0.7, "TASK": 0.17, "r²SCAN": 0.19}, "against Si": {"in the gap": ["HSE06", "HISS", "TASK", "r²SCAN"]}, "in_HSE06": {"both_charges_can_be_the_lowest": true, "mass_weighted_distortion_angstrom_root_u": 12.1, "note": "The two charges differ in their bonds, so the distortion and any relaxation energy include that rebonding, which may have a barrier.", "from the edges of Si, eV": {"over_valence": 0.54, "under_conduction": 0.59}, "from the edges of amorphous SiO₂, eV": {"over_valence": 4.14, "under_conduction": 3.33}, "from the edges of amorphous Hf₀.₅Zr₀.₅O₂, eV": {"over_valence": 3.64, "under_conduction": 1.67}, "eV in a cell of twice the area": 0.52}}, {"charges": "0/−1", "eV": {"HSE06": -1.73, "HISS": -1.58, "TASK": -2.38, "r²SCAN": -1.94}, "against Si": {"under the valence edge": ["HSE06", "HISS", "TASK", "r²SCAN"]}, "in_HSE06": {"both_charges_can_be_the_lowest": false, "mass_weighted_distortion_angstrom_root_u": 8.8, "note": "The two charges differ in their bonds, so the distortion and any relaxation energy include that rebonding, which may have a barrier.", "from the edges of Si, eV": {"over_valence": -1.73, "under_conduction": 2.86}, "from the edges of amorphous SiO₂, eV": {"over_valence": 1.88, "under_conduction": 5.6}, "from the edges of amorphous Hf₀.₅Zr₀.₅O₂, eV": {"over_valence": 1.37, "under_conduction": 3.94}, "eV in a cell of twice the area": -1.73}}], "U = E(q+1) + E(q−1) − 2E(q), in eV, by q": {"0": {"HSE06": -4.54, "HISS": -4.57, "TASK": -5.11, "r²SCAN": -4.27}}, "charge_states": [{"charge": "+1", "formation_energy_eV": {"HSE06": -0.27, "HISS": -0.46, "r²SCAN": 0.09}, "in_HSE06": {"net_spin_moment_mu_B": 0, "atoms": [{"atom": "H290", "bonds_angstrom": {"O132": 0.971}, "iao_charge": 0.41}, {"atom": "O132", "bonds_angstrom": {"H290": 0.971, "Si271": 1.644, "Hf239": 2.414}, "bond_angles_degrees": [109.4, 114.6, 123.4], "iao_charge": -0.8, "iao_charge_in_the_clean_stack": -0.88}, {"atom": "Hf285", "bonds_angstrom": {"O183": 2.037, "O234": 2.037, "O151": 2.049, "O231": 2.072, "O179": 2.11, "O225": 2.126}, "iao_charge": 1.51, "iao_charge_in_the_clean_stack": 1.52}], "new_bonds_angstrom": {"O132–H290": 0.97}, "broken_bonds_angstrom": {"O132–Hf285": 3.34}, "largest_move_of_a_host_atom_angstrom": {"within 5 Å": 0.71, "beyond": 0.21}, "included_correction_for_periodic_images_eV": -0.07, "near_atoms_angstrom": {"H290": [1.27, -0.97, 0.33], "O132": [1.17, -0.77, 1.27], "O221": [-2.08, 0.95, -0.07], "O272": [-0.87, 0.21, -2.22], "O120": [0.75, -1.78, -1.48], "Si119": [0.65, -0.39, -2.32], "O236": [1.89, 0.46, -1.66], "O143": [1.26, 1.95, 1.34], "Si271": [1.96, 0.57, 1.78], "Si217": [-2.32, 0.73, -1.65], "O156": [-1.44, -2.58, -0.42], "Si254": [0.08, -3.07, -0.77], "O241": [0.9, -3.33, 0.6], "O259": [-2.8, -1.36, 1.6], "O183": [-1.59, 1.04, 2.96], "Zr260": [-3.1, 0.72, 1.53], "O127": [3.4, 0.45, 1.11], "O231": [-0.31, -1.69, 3.25], "O225": [1.75, 0.59, 3.42], "Hf239": [1.12, -2.84, 2.52], "Hf285": [-0.2, 0.17, 4.17], "O179": [-1.85, -0.78, 5.07], "O234": [-0.73, 1.74, 5.35], "O151": [0.71, -0.77, 5.75]}}, "change of HSE06's formation energy in a cell of twice the area, eV": 0.03, "higher_forms_without_the_electronic_search": {"HSE06": [{"eV_higher": 0.14, "net_spin_moment_mu_B": 0, "new_bonds_angstrom": {"O163–Si189": 1.67, "O259–H290": 0.96}, "broken_bonds_angstrom": {"Si189–O259": 3.12}}], "r²SCAN": [{"eV_higher": 0.1, "net_spin_moment_mu_B": 0, "new_bonds_angstrom": {"O163–Si189": 1.67, "O259–H290": 0.97}, "broken_bonds_angstrom": {"Si189–O259": 3.1}}, {"eV_higher": 0.33, "net_spin_moment_mu_B": 0, "new_bonds_angstrom": {"O221–H290": 0.97}}, {"eV_higher": 0.62, "net_spin_moment_mu_B": 0, "new_bonds_angstrom": {"O244–Hf253": 2.52, "O259–H290": 0.99, "O261–Hf268": 2.53}, "broken_bonds_angstrom": {"Hf253–O259": 3.6}}, {"eV_higher": 0.87, "net_spin_moment_mu_B": 0, "new_bonds_angstrom": {"O231–H290": 1.0}, "broken_bonds_angstrom": {"O132–Hf285": 3.34}}]}}, {"charge": "0", "formation_energy_eV": {"HSE06": 2.53, "HISS": 2.52, "r²SCAN": 2.41}, "in_HSE06": {"net_spin_moment_mu_B": 1, "atoms": [{"atom": "H290", "bonds_angstrom": {}, "iao_charge": 0.01}], "largest_move_of_a_host_atom_angstrom": {"within 5 Å": 0.06, "beyond": 0.04}, "hirshfeld_spins": {"H290": 0.67}, "hyperfine_couplings_MHz": [{"atom": "H290", "isotope": "H-1", "isotropic": 1438.4, "principal_values": [1434.0, 1439.3, 1442.1]}, {"atom": "O132", "isotope": "O-17", "isotropic": -43.0, "principal_values": [-55.5, -36.8, -36.6]}, {"atom": "O236", "isotope": "O-17", "isotropic": -26.3, "principal_values": [-32.5, -23.3, -23.1]}, {"atom": "O221", "isotope": "O-17", "isotropic": -18.0, "principal_values": [-24.9, -14.7, -14.6]}], "localised_orbitals": [{"eV": -2.23, "spin": "up", "filling": 1.0, "share_on_the_near_atoms": 0.67, "largest_shares": {"H290": 0.45, "O132": 0.09}}], "included_correction_for_periodic_images_eV": 0.0, "near_atoms_angstrom": {"H290": [0.0, 0.0, 0.0], "O132": [0.89, -0.62, 1.95], "O221": [-2.2, 0.97, -0.11], "Si119": [0.57, -0.41, -2.35], "O272": [-0.96, 0.2, -2.27], "O236": [1.82, 0.41, -1.69], "O120": [0.64, -1.9, -1.76], "O143": [1.28, 1.98, 1.43], "Si271": [1.92, 0.6, 1.97], "O156": [-1.44, -2.55, -0.4], "Si217": [-2.41, 0.72, -1.69], "Si254": [0.06, -3.03, -0.77], "O241": [0.93, -3.16, 0.58], "O183": [-1.59, 1.0, 2.87], "O127": [3.3, 0.38, 1.18], "O259": [-2.85, -1.37, 1.6], "Zr260": [-3.15, 0.69, 1.53]}}, "change of HSE06's formation energy in a cell of twice the area, eV": 0.0}, {"charge": "−1", "formation_energy_eV": {"HSE06": 0.8, "HISS": 0.94, "r²SCAN": 0.47}, "in_HSE06": {"net_spin_moment_mu_B": 0, "atoms": [{"atom": "H290", "bonds_angstrom": {"Hf182": 1.995, "Hf253": 2.187}, "bond_angles_degrees": [116.8], "iao_charge": -0.34}], "new_bonds_angstrom": {"Hf182–H290": 2.0, "Hf253–H290": 2.19}, "largest_move_of_a_host_atom_angstrom": {"within 5 Å": 0.44, "beyond": 0.11}, "localised_orbitals": [{"eV": -2.49, "spin": "both", "filling": 1.0, "share_on_the_near_atoms": 0.83, "largest_shares": {"H290": 0.45, "O195": 0.11, "O197": 0.09}}], "included_correction_for_periodic_images_eV": -0.11, "near_atoms_angstrom": {"O132": [0.84, -0.59, 1.91], "O272": [-0.93, 0.21, -2.19], "O221": [-2.23, 0.93, -0.05], "Si119": [0.58, -0.41, -2.34], "O236": [1.83, 0.41, -1.69], "O120": [0.65, -1.9, -1.76], "O143": [1.29, 2.01, 1.41], "Si271": [1.89, 0.61, 1.96], "Si217": [-2.39, 0.71, -1.62], "O156": [-1.45, -2.61, -0.45], "Si254": [0.08, -3.04, -0.78], "O241": [0.95, -3.16, 0.56], "O183": [-1.65, 1.01, 2.88], "O127": [3.27, 0.38, 1.17], "O259": [-2.87, -1.42, 1.52], "Zr260": [-3.24, 0.64, 1.58], "Hf253": [-2.59, -2.31, 3.6], "Hf182": [4.8, -2.91, 3.23], "H290": [-4.26, -3.71, 3.37]}}, "change of HSE06's formation energy in a cell of twice the area, eV": 0.0, "higher_forms_without_the_electronic_search": {"r²SCAN": [{"eV_higher": 0.75, "net_spin_moment_mu_B": 0, "new_bonds_angstrom": {"O190–Zr230": 2.6, "Hf253–H290": 1.93, "Zr260–H290": 2.02, "Hf285–H290": 2.22}, "broken_bonds_angstrom": {"Hf253–O259": 3.31}}, {"eV_higher": 0.79, "net_spin_moment_mu_B": 0, "new_bonds_angstrom": {"Zr174–O273": 2.54, "O231–Zr274": 2.13, "Hf253–H290": 1.85, "Hf285–H290": 1.87}, "broken_bonds_angstrom": {"Zr174–O279": 2.86, "O231–Hf253": 3.19, "Hf239–O273": 3.25}}, {"eV_higher": 1.38, "net_spin_moment_mu_B": 0, "new_bonds_angstrom": {"Zr216–H290": 1.93, "Hf239–H290": 1.93}, "broken_bonds_angstrom": {"Hf239–O273": 2.98}}, {"eV_higher": 1.47, "net_spin_moment_mu_B": 0, "new_bonds_angstrom": {"Si271–H290": 1.61, "Hf285–H290": 1.91}, "broken_bonds_angstrom": {"O132–Hf285": 3.41}}, {"eV_higher": 1.65, "net_spin_moment_mu_B": 0, "new_bonds_angstrom": {"Si119–H290": 1.49}}, {"eV_higher": 1.87, "net_spin_moment_mu_B": 0, "new_bonds_angstrom": {"O121–Hf239": 2.36, "Si189–H290": 1.68, "Hf239–H290": 2.01}, "broken_bonds_angstrom": {"Hf239–O273": 3.22, "Hf239–O286": 3.53}}]}}], "agreement_of_the_functionals": {"formation_energies_of_one_sign": "2 of 3"}, "run_times": ["r²SCAN relaxation in our DFT code, 27 runs (289 to 290 atoms): 153 to 2,705 s each on 16 vCPUs (AMD EPYC, Intel Xeon, Intel Xeon 6975P-C, Intel Xeon Platinum 8488C).", "search of the defect's forms with the learned potential PET-MAD, 2 runs (290 atoms): 544 to 653 s each on 16 vCPUs (AMD EPYC).", "r²SCAN single point with a search for lower states in our DFT code, 5 runs (289 to 290 atoms): 189 to 461 s each on 32 vCPUs (AMD EPYC, Intel Xeon).", "r²SCAN rough single points on the proposed forms in our DFT code, 5 runs (290 atoms): 133 to 254 s each on 16 vCPUs (AMD EPYC).", "relaxations with a learned potential, and not DFT, 6 runs (290 atoms): 7 to 20 s each on one shared H100.", "HSE06 relaxation in our DFT code, 5 runs (289 to 290 atoms): 404 to 1,047 s each on 32 vCPUs (AMD EPYC, Intel Xeon).", "HSE06 single point with a search for lower states in our DFT code, 4 runs (289 to 290 atoms): 1,316 to 2,975 s each on 32 vCPUs (AMD EPYC, Intel Xeon).", "HISS single point with a search for lower states in our DFT code, 4 runs (289 to 290 atoms): 1,552 to 1,837 s each on 32 vCPUs (AMD EPYC, Intel Xeon).", "TASK single point with a search for lower states in our DFT code, 4 runs (289 to 290 atoms): 173 to 525 s each on 32 vCPUs (AMD EPYC, Intel Xeon).", "HSE06 relaxation in our DFT code (578 atoms): 70 s on one H200.", "HSE06 relaxation in our DFT code, 3 runs (579 atoms): 71 to 131 s each on one H100."]}